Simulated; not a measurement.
{"formula": "YSc2Mg9", "space_group": "R-3m", "property": "magnetic moments under pressure", "method": {"name": "r²SCAN, from cells of slightly less and more volume with the shape and atoms relaxed, at 0 K", "program": "dft", "known_error": "In our tests of r²SCAN on three strongly magnetic metals, the net moment's fall with pressure was within 12% of the measured one in two of them, but three times too small in YFe₂, and in 29 crystals whose d ln m/d ln V was 1 or more, another meta-GGA found no magnetic order in half, and typically differed by a factor of two in the rest."}, "caution": "The crystal's structure or ground state is in some doubt; see the notes after the results.", "structure": {"cell": {"a": 5.908, "c": 28.684}, "sites": [["Y", "3a", 0, 0, 0], ["Sc", "6c", 0, 0, 0.1453], ["Mg", "3b", 0, 0, 0.5], ["Mg", "6c", 0, 0, 0.3342], ["Mg", "18h", 0.1636, 0.8364, 0.2472]], "relaxed_in": "r²SCAN", "starting_structure": "a calculated one from the Alexandria database"}, "values": {"log_moment_slope_with_log_volume": 0.79, "hydrostatic_bulk_modulus_GPa": 44.6}, "ground_state": {"method": "r²SCAN", "program": "dft", "energy_above_hull_meV_per_atom": 56, "magnetic_order": "ferromagnetic", "kind_of_order_is_decided_in_this_method": false}, "notes_on_the_results": {"notes": ["With 2% less and more volume (steps of 0.02 in ln V), and the shape and atoms relaxed, in the same magnetic order, the pressure changes by +0.93 and −0.86 GPa, which is a bulk modulus of 44.6 GPa. Each 1% of volume changes a by 0.33% and c by 0.35%.", "The integral of the spin density's size, which is 0.12 μB per atom, changes by −1.51% when squeezed and by +1.65% when stretched, so d ln m/d ln V is 0.79. The net moment changes by −0.020 and +0.021 μB per formula unit.", "The remaining notes are on the crystal's structure and ground state.", "The magnetic order is undecided, since the lowest states are too close to rank with confidence. DFT often gives a metal weak moments that the real one lacks, so this one's may not be real."]}, "run_times": {"this_property": ["r²SCAN relaxation in a fixed cell, 5 runs (12 atoms, 338 k-points, spin-polarised): from 18 s to 40 s (both of those: 3 steps) on 16 vCPUs, summing to 2.4 min."]}}